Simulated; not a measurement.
{"formula": "Y3MgPd4", "space_group": "P4/mmm", "property": "relaxed structure and formation energy", "method": {"name": "r²SCAN", "program": "dft", "known_error": "On alloys and other crystals with few anions or none in our tests, it missed measured formation enthalpies by 0.05 eV per atom and volumes by 1.5% on average. Its competing phases and elements may have used any of our builds. Put on one zero, their energies agreed within 0.13 meV per atom in nine of ten, but about one magnetic run in fifty ended in another state."}, "notes": ["A learned potential took the relaxation's first steps, and DFT finished it. No distortion of lower symmetry was looked for, except any that an order of spins or orbitals brings, so the crystal may be unstable against one.", "The hull is built from a list of measured and predicted phases of these elements, in the same method. Most of those were relaxed by a learned potential and then loosely by DFT, which in a few left the potential's cell as it was.", "In our tests the cohesive energies of 22 transition metals missed by 0.4 eV per atom on average, and a compound carries its elements' errors in proportion.", "The states at the Fermi level are averaged over about 0.1 eV.", "A label such as Y1 counts that element's sites, in the structure's order.", "The formation energy is relative to hcp Y (ferromagnetic in r²SCAN, unlike the real metal; the moments lower that metal by about 40 meV per Y atom), hcp Mg and fcc Pd (ferromagnetic in r²SCAN, unlike the real metal; the moments lower that metal by about 10 meV per Pd atom).", "Our list of phases has no other structure of this formula, so none was compared."], "structure": {"cell": {"a": 4.856, "c": 6.848}, "sites": [["Y", "1a", 0, 0, 0], ["Y", "1b", 0, 0, 0.5], ["Y", "1c", 0.5, 0.5, 0], ["Mg", "1d", 0.5, 0.5, 0.5], ["Pd", "4i", 0, 0.5, 0.2551]], "relaxed_in": "r²SCAN", "before_relaxation": {"source": "a calculated one from the Alexandria database", "space_group": "P4/mmm", "cell": {"a": 4.911, "c": 6.812}, "sites": [["Y", "1a", 0, 0, 0], ["Y", "1b", 0, 0, 0.5], ["Y", "1c", 0.5, 0.5, 0], ["Mg", "1d", 0.5, 0.5, 0.5], ["Pd", "4i", 0, 0.5, 0.2552]]}}, "values": {"formation_energy_eV_per_atom": -0.826, "energy_above_hull_meV_per_atom": 44, "cohesive_energy_eV_per_atom": 4.63, "band_gap_eV": 0.0, "states_at_fermi_level_per_eV_per_atom": 0.48, "unenhanced_sommerfeld_coefficient_mJ_per_K2_per_mol_of_atoms": 1.12, "density_g_per_cm3": 7.37, "volume_Å3_per_atom": 20.19, "magnetic_order": "none", "dimensions_of_bonding": 3, "is_polar": false, "nearest_neighbours_Å": {"Mg–Pd": 2.95, "Y–Pd": 2.95}, "neighbours": {"Y1": "8 Pd at 2.99 Å and 6 Y (2 at 3.42 and 4 at 3.43 Å)", "Y2": "8 Pd at 2.95 Å, 2 Y at 3.42 Å and 4 Mg at 3.43 Å", "Y3": "8 Pd at 2.99 Å, 2 Mg at 3.42 Å and 4 Y at 3.43 Å", "Mg": "8 Pd at 2.95 Å and 6 Y (2 at 3.42 and 4 at 3.43 Å)", "Pd": "6 Y (2 at 2.95 and 4 at 2.99 Å), 2 Mg at 2.95 Å and 6 Pd (1 at 3.35, 4 at 3.43 and 1 at 3.49 Å)"}, "lowest_mixture_of_other_formulas": [{"formula": "YPd", "space_group": "Cmcm", "share_of_atoms": 0.75, "formation_energy_eV_per_atom": -0.921, "structure_is_from": "the Materials Project"}, {"formula": "MgPd", "space_group": "Pm-3m", "share_of_atoms": 0.25, "formation_energy_eV_per_atom": -0.717, "structure_is_from": "the Materials Project"}], "energy_above_that_mixture_meV_per_atom": 44}, "notes_on_the_results": {"notes": ["No lower state came from starting with parallel or opposed spins."]}, "run_times": {"relaxation_and_ground_state": ["The learned potential PET-MAD, first guess at the structure, which DFT may not use (8 atoms): 15 s on 4 vCPUs (AMD EPYC).", "r²SCAN single point, 9 runs (8 atoms): from 6 s (192 k-points, light settings) to 18 s (192 k-points, spin-polarised, light settings) on 4 vCPUs, summing to 1.7 min.", "r²SCAN single point, 2 runs (16 atoms, 96 k-points, spin-polarised, light settings): 11 s each on 16 vCPUs (AMD EPYC).", "r²SCAN relaxation (8 atoms, 256 k-points, 5 steps): 13 s on 4 vCPUs (AMD EPYC).", "r²SCAN relaxation (8 atoms, 500 k-points, 4 steps): 7 s on 16 vCPUs (AMD EPYC).", "r²SCAN single point with band energies (8 atoms, 256 k-points, bands at 149 k-points): 15 s on 4 vCPUs (AMD EPYC).", "Together these used 17 vCPU-minutes."]}}